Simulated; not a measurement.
{"material": "amorphous Si₇₂Ge₂₁B₇ oxide", "family": "silicate glasses and oxynitrides", "design": {"base": "Si", "second": "Ge", "second_percent": 21, "third": "B", "third_percent": 7, "fourth": null, "fourth_percent": 0, "nitrogen": 0}, "nominal_atomic_percent": {"B": 2.36, "Ge": 7.08, "O": 66.27, "Si": 24.28}, "method": "The learned potential PET-MAD-S 1.6 cooled 6 melts of about 99 atoms (starting temperature 4300 to 4500 K) at 120 K/ps, with its pressure corrected to DFT's, to 45% of their starting temperature, and then to 300 K in a few ps. r²SCAN+rVV10 then relaxed each glass's atoms and volume at 0 K. Springs kept the hot anions from pairing. So fast a quench leaves more disorder than a real glass has, and the composition may really crystallise or unmix. VASP then calculated the cells in r²SCAN+rVV10 at one k-point, without spin. A cell counts as relaxed if no force is over 0.15 eV/Å. A learned potential proposes how the ions follow a strain or a field, and directions in which it slides are pinned. That can leave one cell's modulus a fifth too high. The moduli are Voigt's averages, an upper bound. Neighbours are counted within 1.32 times the cation's usual distance to its three nearest anions, and their means are over the cations. The mean bond length averages each kind of bond's median. The formation energy is from the elements' crystals and molecules, whose runs had their own cutoff and k-meshes, with no correction. The electrons' responses are plain r²SCAN's. The spectrum is of independent electrons on a finer mesh, with the empty bands raised by HSE06's shift. Tauc's line is fitted where α is 30,000 to 100,000 per cm, and no gap is given where it ends well below the cells' lowest transitions. The index is at 633 nm, from ε∞ in a finite field, with that spectrum's dispersion.", "check_against_measurements": {"summary": "Against measurements on dense films and bulk glasses of oxides and oxynitrides, this method's mean error, and its root-mean-square error in a change, were: density 1% low and 5% (45 cases); Young's modulus 18% low and 21% (29 cases); index 1% high and 3% (34 cases); dielectric constant κ 3% low and 37% (76 cases); Tauc gap 13% low and 23% (31 cases, and 1 with no value). Over amorphous materials of all sorts, they were 1% high and 2% for 50 bond lengths, and 1% high and 13% for 53 coordination numbers. No formation energy or thermal conductivity was compared.", "properties": {"density": {"bar": "met", "least_change_taken_as_resolved": "12%"}, "Young's modulus": {"bar": "missed, with an error in a change of 21% (23% among films), against a bar of 11% and 64% for predicting no change", "least_change_taken_as_resolved": "26%"}, "refractive index": {"bar": "missed, with an error in a change of 4.1% among films, against a bar of 3.5% and 19% for predicting no change", "least_change_taken_as_resolved": "7%"}, "dielectric constant κ": {"bar": "missed, with an error in a change of 37% (45% among films), against a bar of 15% and 90% for predicting no change", "least_change_taken_as_resolved": "57%"}, "Tauc gap": {"bar": "missed, with an error in a change of 23%, against a bar of 9% and 39% for predicting no change", "least_change_taken_as_resolved": "26%"}, "mean bond length": {"bar": "missed, with an error in a change of 2.7% among films, against a bar of 2% and 22% for predicting no change", "least_change_taken_as_resolved": "4%"}, "mean coordination number": {"bar": "missed, with an error in a change of 13% (15% among films), against a bar of 10% and 69% for predicting no change", "least_change_taken_as_resolved": "17%"}}}, "density_g_per_cm3": {"mean": 2.5, "standard_error": 0.018, "cells": 6}, "youngs_modulus_gpa": {"mean": 59.24, "standard_error": 2.269, "cells": 6}, "refractive_index": {"mean": 1.487, "standard_error": 0.005, "cells": 4}, "static_dielectric_constant": {"mean": 4.036, "standard_error": 0.05, "cells": 4}, "tauc_gap_ev": {"mean": 6.43, "standard_error": 0.122, "cells": 4}, "mean_coordination": {"mean": 3.93, "standard_error": 0.009, "cells": 6}, "mean_bond_length_angstrom": {"mean": 1.634, "standard_error": 0.002, "cells": 6}, "formation_energy_ev_per_atom": {"mean": -2.68, "standard_error": 0.007, "cells": 6}, "reuss_lower_bound_on_youngs_modulus_gpa": 52.69, "neighbours": {"B": {"O": {"number": 2.929, "median_distance_angstrom": 1.371}}, "Ge": {"O": {"number": 4.024, "median_distance_angstrom": 1.747}}, "O": {"B": {"number": 0.104, "median_distance_angstrom": 1.371}, "Ge": {"number": 0.428, "median_distance_angstrom": 1.747}, "Si": {"number": 1.468, "median_distance_angstrom": 1.62}}, "Si": {"O": {"number": 4.0, "median_distance_angstrom": 1.62}}}, "spectrum": {"note": "Near and below the gap it includes the defect states that so fast a quench leaves.", "photon_energy_ev": [5.4, 5.9, 6.4, 6.9, 7.4, 7.9, 8.4, 8.9, 9.4], "epsilon_2": [0.0, 0.0, 0.005, 0.069, 0.188, 0.398, 0.559, 0.561, 0.528]}, "notes_on_the_results": {"remarks": ["HSE06's highest filled and lowest empty levels at Γ, which may be a defect's, lie 5.58, 6.36, 6.36, 6.30 eV apart in the cells. It puts the six levels on each side of the gap 1.35 eV further apart, on average, than r²SCAN does.", "Tauc's line is fitted to the cells' mean r²SCAN spectrum of independent electrons, raised by that much, where α is 30,000 to 100,000 cm⁻¹. α first reaches 10,000 cm⁻¹ at 6.75 eV and 100,000 cm⁻¹ at 7.95 eV.", "The cells' own indices are 1.489, 1.497, 1.473, 1.490, and those cells' mean density is 2.485 g/cm³."]}, "run_times": ["melt and quench on the learned potential PET-MAD-S 1.6 (with VASP's single points, to correct its pressure), 6 runs (98 to 103 atoms): 5,920 to 9,894 s each on 4 vCPUs (AMD EPYC).", "r²SCAN+rVV10 relaxation in VASP, 6 runs (98 to 103 atoms): 536 to 1,106 s each on 16 vCPUs (AMD EPYC, Intel Xeon).", "r²SCAN response to a field in VASP, 4 runs (98 to 103 atoms): 1,626 to 3,904 s each on 16 vCPUs (AMD EPYC).", "r²SCAN response to a field in VASP (again, by damped steps, as the Born charges had missed their sum rule), 2 runs (98 atoms): 1,422 to 2,414 s each on 16 vCPUs (AMD EPYC, Intel Xeon).", "r²SCAN+rVV10 force constants in VASP, 4 runs (98 to 103 atoms): 854 to 1,570 s each on 16 vCPUs (AMD EPYC, Intel Xeon).", "r²SCAN+rVV10 elastic constants in VASP, 6 runs (98 to 103 atoms): 2,021 to 4,188 s each on 16 vCPUs (AMD EPYC).", "HSE06 levels in VASP, 4 runs (98 to 103 atoms): 205 to 400 s each on 16 vCPUs (AMD EPYC).", "r²SCAN optical spectrum in VASP, 4 runs (98 to 103 atoms): 395 to 1,436 s each on 16 vCPUs (AMD EPYC, Intel Xeon)."]}